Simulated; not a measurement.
{"formula": "Y2Zn3Ga5", "space_group": "Ibam", "property": "optical response and colour of a metal", "method": {"name": "r²SCAN", "program": "dft", "known_error": "In our tests on 21 metals, its reflectance near 633 nm missed the measured one by 4 percentage points in the median, but by 19 to 28 in copper, TiN and AuAl₂, and in an earlier test by 38 in VN."}, "notes": ["The spectrum is that of independent particles, without local fields or spin–orbit coupling. The free electrons' damping isn't calculated, but taken as 0.1 eV. The transitions between bands are smeared by 0.1 eV, and their lifetimes, which would smooth peaks and dips, are left out.", "A reflectance is a flat surface's at normal incidence, and the colour is that of its mirror reflection in daylight. They and ε are means over polarisations. The film is free-standing and has that mean ε, and the sunlight is AM1.5G. The sphere is far smaller than the wavelength, and a value for a range is a mean over photon energy. The dip is the lowest clear local minimum from 390 to 750 nm, and its place is only rough.", "The lowest plasmon is taken as the first energy at which ε₁ rises through zero with an ε₂ under 2, or under 5 if that zero is sharp. The strongest peak of energy loss can lie far higher. Over 8 eV ε₁ often grazes zero, so the plasmon can be many eV wide, and another zero could have counted. Its energy hasn't been tested against measurement."], "structure": {"cell": {"a": 10.672, "b": 11.658, "c": 5.822}, "sites": [["Y", "8j", 0.2482, 0.3748, 0], ["Zn", "4a", 0, 0, 0.25], ["Zn", "8j", 0.1352, 0.6266, 0], ["Ga", "4b", 0.5, 0, 0.25], ["Ga", "8g", 0, 0.2467, 0.25], ["Ga", "8j", 0.1421, 0.1206, 0]], "relaxed_in": "r²SCAN", "starting_structure": "a calculated one from the Alexandria database"}, "values": {"unscreened_plasma_energy_of_free_electrons_eV": 4.44, "least_unscreened_plasma_energy_over_polarisations_eV": 3.51, "polarisation_of_plasmon_and_onset": "along c", "lowest_plasmon_eV": 13.96, "interband_onset_eV": null, "reflectance_percent": {"450 nm": 59, "550 nm": 61, "633 nm": 59, "650 nm": 59}, "permittivity_at_633_nm": {"ε1": 2.4, "ε2": 29}, "dip_in_reflectance": {"wavelength_nm": 420, "reflectance_percent": 58}, "interband_ε2": {"0.5 eV": 27, "0.75 eV": 43, "1 eV": 42, "1.25 eV": 35, "1.5 eV": 35, "2 eV": 30, "3 eV": 20, "5 eV": 7.6}, "colour_CIELAB": {"L*": 82, "a*": -2, "b*": 1, "C*": 2}, "sunlight_absorbed_by_an_opaque_piece_percent": 38, "daylight_through_a_10_nm_film_percent": 14, "width_of_hyperbolic_range_eV": 0.0, "absorption_of_a_small_sphere_in_water_um2_per_um3": {"400 to 700 nm": 11, "700 to 1350 nm": 3.9}, "mean_interband_ε2_from_800_to_2500_nm": 38}, "ground_state": {"method": "r²SCAN", "program": "dft", "energy_above_hull_meV_per_atom": 23, "magnetic_order": "none"}, "notes_on_the_results": {"notes": ["The free electrons' plasma energy is 4.44 eV (3.5 along a, 4.7 along b and 4.9 along c). The plasmon is given for light polarised along c, where the crystal conducts best. That polarisation's ε₁ first rises through zero at 1.35 eV, but with an ε₂ of 32 that is too damped to count as a plasmon. The lowest zero that is sharp, or has little loss, is the plasmon at 13.96 eV.", "Up to 8 eV, the mean ε₂ of the transitions between bands has a local peak of 43 at 0.9 eV. For light polarised along c, the ε₂ of the transitions between bands is already over 1 at 0.3 eV, the lowest energy that is looked at, so no onset is given. A clear window, in which it stays under 1 just above the plasmon, is looked for only where the plasmon lies under 5 eV.", "At 633 nm, by axis, ε is −1.1 + 27i along a, 3.9 + 30i along b and 4.4 + 31i along c.", "The absorption of a small sphere of it in water has no strong, clear peak between 0.5 and 5 eV, but rises to 55 μm² per μm³ by 5 eV. The sphere's plasmon needs ε₁ near −3.5 and a small ε₂.", "From 0.51 eV to 1.35 eV, ε₁ is negative for one polarisation and positive for another, and that is the widest of several such stretches. But to count as hyperbolic it has to be larger in size than ε₂ in both, and no such range is 0.05 eV wide. Within that stretch it comes nearest at 0.60 eV, where ε is 15 + 34i along a, −20 + 46i along b and −19 + 47i along c."]}, "run_times": {"this_property": ["r²SCAN single point with independent-particle optics (20 atoms, 160 k-points, 80-point k-mesh for the optics, 250 bands, k·p interpolation between the k-points): 1.9 min on 16 vCPUs (Intel Xeon)."]}}